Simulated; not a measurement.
{"formula": "YScS2", "space_group": "R3m", "property": "relaxed structure and formation energy", "method": {"name": "r²SCAN", "program": "dft", "known_error": "On compounds other than oxides and halides in our tests, it missed measured formation enthalpies by 0.06 eV per atom and volumes by 1.6% on average. Its competing phases and elements may have used any of our builds. Put on one zero, their energies agreed within 0.13 meV per atom in nine of ten, but about one magnetic run in fifty ended in another state."}, "notes": ["A learned potential took the relaxation's first steps, and DFT finished it. No distortion of lower symmetry was looked for, except any that an order of spins or orbitals brings, so the crystal may be unstable against one.", "The hull is built from a list of measured and predicted phases of these elements, in the same method. Most of those were relaxed by a learned potential and then loosely by DFT, which in a few left the potential's cell as it was.", "In our tests the cohesive energies of 22 transition metals missed by 0.4 eV per atom on average, and a compound carries its elements' errors in proportion.", "The states at the Fermi level are averaged over about 0.1 eV.", "A label such as S1 counts that element's sites, in the structure's order.", "The formation energy is relative to hcp Y (ferromagnetic in r²SCAN, unlike the real metal; the moments lower that metal by about 40 meV per Y atom), hcp Sc (ferromagnetic in r²SCAN, unlike the real metal; the moments lower that metal by about 40 meV per Sc atom) and orthorhombic S₈."], "values": {"formation_energy_eV_per_atom": -2.162, "energy_above_hull_meV_per_atom": 31, "cohesive_energy_eV_per_atom": 5.68, "band_gap_eV": 0.0, "states_at_fermi_level_per_eV_per_atom": 0.2, "unenhanced_sommerfeld_coefficient_mJ_per_K2_per_mol_of_atoms": 0.48, "density_g_per_cm3": 4.18, "volume_Å3_per_atom": 19.64, "magnetic_order": "none", "dimensions_of_bonding": 3, "is_polar": true, "nearest_neighbours_Å": {"Sc–S": 2.55, "Y–S": 2.73}, "neighbours": {"Y": "6 S (3 at 2.73 and 3 at 2.84 Å) and 1 Sc at 3.49 Å [YS₆ trigonal prism]", "Sc": "6 S (3 at 2.55 and 3 at 2.70 Å) and 1 Y at 3.49 Å [ScS₆ octahedron, angles 87 to 94°]", "S1": "3 Sc at 2.55 Å and 3 Y at 2.73 Å", "S2": "3 Sc at 2.70 Å and 3 Y at 2.84 Å"}, "shortest_distances_of_other_pairs_Å": {"Y–Y": 3.73, "Sc–Sc": 3.73}, "lowest_mixture_of_other_formulas": [{"formula": "ScS", "space_group": "P6_3/mmc", "share_of_atoms": 0.5, "formation_energy_eV_per_atom": -2.123, "structure_is_by_analogy": true}, {"formula": "YS", "space_group": "Fm-3m", "share_of_atoms": 0.5, "formation_energy_eV_per_atom": -2.264, "structure_is_from": "the Materials Project"}], "energy_above_that_mixture_meV_per_atom": 31}, "structure": {"cell": {"a": 3.728, "c": 19.581}, "sites": [["Y", "3a", 0, 0, 0], ["Sc", "3a", 0, 0, 0.178], ["S", "3a", 0, 0, 0.5808], ["S", "3a", 0, 0, 0.7615]], "relaxed_in": "r²SCAN", "before_relaxation": {"source": "a calculated one from the Alexandria database", "space_group": "R3m", "cell": {"a": 3.734, "c": 19.627}, "sites": [["Y", "3a", 0, 0, 0], ["Sc", "3a", 0, 0, 0.1779], ["S", "3a", 0, 0, 0.581], ["S", "3a", 0, 0, 0.7612]]}}, "notes_on_the_results": {"notes": ["Through its 6 S, Y shares a face with 1 Sc, edges with 6 Y and 3 Sc, and corners with 9 Sc. Through its 6 S, Sc shares a face with 1 Y, edges with 3 Y and 6 Sc, and corners with 9 Y.", "Another structure of this formula, one from the Materials Project in space group R-3m, lies 9 meV per atom below the crystal. That structure has a formation energy of −2.171 eV per atom and 19.4 Å³ per atom, and is listed with 4 atoms in its primitive cell. On its own mesh of k-points, that structure's gap is zero in r²SCAN.", "No lower state came from starting with parallel or opposed spins.", "It has no gap, as the valence and conduction bands overlap, by at least 0.35 eV."]}, "run_times": {"relaxation_and_ground_state": ["The learned potential PET-MAD, first guess at the structure, which DFT may not use (4 atoms): 15 s on 4 vCPUs (Intel Xeon).", "r²SCAN single point, 7 runs: from 4 s (4 atoms, 512 k-points, light settings) to 23 s (4 atoms, 500 k-points, spin-polarised, light settings) on 4 vCPUs, summing to 74 s.", "r²SCAN single point, 2 runs (8 atoms, spin-polarised, light settings): 9 s (256 k-points) and 14 s (250 k-points) on 16 vCPUs (AMD EPYC).", "r²SCAN relaxation (4 atoms, 500 k-points, 5 steps): 7 s on 4 vCPUs (AMD EPYC).", "r²SCAN relaxation (4 atoms, 2,916 k-points, 4 steps): 10 s on 16 vCPUs (AMD EPYC).", "r²SCAN single point with band energies, 3 runs (4 atoms, 578 k-points): from 11 s (bands at 7 k-points) to 16 s (bands at 300 k-points) on 4 vCPUs, summing to 41 s.", "r²SCAN single point with band energies (4 atoms, 578 k-points, bands at 1,032 k-points): 10 s on 16 vCPUs (AMD EPYC).", "Together these used 21 vCPU-minutes."]}}